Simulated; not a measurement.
{"formula": "RbLi2MnCl6", "space_group": "P1", "property": "electric field gradients and quadrupole couplings", "method": {"name": "r²SCAN+U+rVV10 (U = 1.7 eV on Mn)", "program": "dft", "known_error": "In our tests on 74 crystals, none a known magnet or with a U, 83 quadrupole couplings lay typically 10% from the measured ones, but small ones can be far off, and in four salts with nearly degenerate d orbitals Fe's Mössbauer splittings were mostly 1.6 to 3 times too large."}, "notes": ["The gradients are for atoms at rest. Vzz is the tensor's principal value of largest size. A coupling is the size of eQVzz/h, for the isotope's tabulated quadrupole moment Q (Stone, IAEA, INDC(NDS)-0833, 2021). A site's number counts its element's sites in the structure's order.", "The gradients are those of the magnetic state, whose order, uneven filling of the orbitals or slight distortion can give a site a gradient or an asymmetry that the structure's symmetry forbids. Where it makes a site's atoms differ, the largest is given. An NQR line leaves out the hyperfine field of that order, which would split it.", "The remaining notes are on the crystal's structure and ground state.", "In our tests on five chlorides and bromides, the gap in r²SCAN with a U was up to 1.5 eV too narrow.", "r²SCAN+U+rVV10 can choose the wrong magnetic order, or give one to a crystal that really has none."], "caution": "Some of these results are doubtful; see the notes after them.", "structure": {"cell": {"a": 6.74, "b": 6.794, "c": 6.741, "alpha": 65.19, "beta": 64.68, "gamma": 61.41}, "sites": [["Rb", "1a", 0, 0, 0], ["Li", "1a", 0.2609, 1.1726, 0.3051], ["Li", "1a", 0.3801, 0.4081, 0.713], ["Mn", "1a", 0.7757, 0.7309, 0.7185], ["Cl", "1a", -0.0634, 1.0258, 0.5187], ["Cl", "1a", -0.0177, 0.5485, 0.9874], ["Cl", "1a", 0.1545, 0.4543, 0.4869], ["Cl", "1a", 0.4629, 0.0292, 0.9656], ["Cl", "1a", 0.5646, 0.4887, 0.9219], ["Cl", "1a", 0.5856, 0.8615, 0.4511]], "relaxed_in": "r²SCAN+U+rVV10 (U = 1.7 eV on Mn)", "starting_structure": "a calculated one from the Alexandria database"}, "values": {"sites": {"Rb": {"Vzz_1e21_V_per_m2": -2.6, "asymmetry": 0.45, "isotope": "87Rb", "quadrupole_coupling_size_MHz": 8.39, "highest_NQR_line_MHz": 4.33}, "Li1": {"Vzz_1e21_V_per_m2": -0.133, "asymmetry": 0.15, "isotope": "7Li", "quadrupole_coupling_size_MHz": 0.128, "highest_NQR_line_MHz": 0.064}, "Li2": {"Vzz_1e21_V_per_m2": -0.1, "asymmetry": 0.79, "isotope": "7Li", "quadrupole_coupling_size_MHz": 0.096, "highest_NQR_line_MHz": 0.053}, "Mn": {"Vzz_1e21_V_per_m2": -1.73, "asymmetry": 0.06, "isotope": "55Mn", "quadrupole_coupling_size_MHz": 13.8, "highest_NQR_line_MHz": 4.15}, "Cl1": {"Vzz_1e21_V_per_m2": 14.3, "asymmetry": 0.03, "Vzz_axis": "towards a neighbouring Mn", "isotope": "35Cl", "quadrupole_coupling_size_MHz": 28.2, "highest_NQR_line_MHz": 14.1}, "Cl2": {"Vzz_1e21_V_per_m2": 14.8, "asymmetry": 0.1, "Vzz_axis": "towards a neighbouring Mn", "isotope": "35Cl", "quadrupole_coupling_size_MHz": 29.3, "highest_NQR_line_MHz": 14.7}, "Cl3": {"Vzz_1e21_V_per_m2": 4.94, "asymmetry": 0.83, "Vzz_axis": "towards a neighbouring Mn", "isotope": "35Cl", "quadrupole_coupling_size_MHz": 9.77, "highest_NQR_line_MHz": 5.41}, "Cl4": {"Vzz_1e21_V_per_m2": 6.52, "asymmetry": 0.43, "Vzz_axis": "at 77° to its shortest bond (to Li)", "isotope": "35Cl", "quadrupole_coupling_size_MHz": 12.9, "highest_NQR_line_MHz": 6.64}, "Cl5": {"Vzz_1e21_V_per_m2": 16.7, "asymmetry": 0.03, "Vzz_axis": "towards a neighbouring Mn", "isotope": "35Cl", "quadrupole_coupling_size_MHz": 33.0, "highest_NQR_line_MHz": 16.5}, "Cl6": {"Vzz_1e21_V_per_m2": 16.5, "asymmetry": 0.13, "Vzz_axis": "towards a neighbouring Mn", "isotope": "35Cl", "quadrupole_coupling_size_MHz": 32.7, "highest_NQR_line_MHz": 16.4}}}, "ground_state": {"method": "r²SCAN+U+rVV10", "program": "dft", "energy_above_hull_meV_per_atom": 79, "magnetic_order": "ferromagnetic"}, "notes_on_the_results": {"notes": ["By Löwdin's projections, Cl2's p orbital along the axis of Vzz holds 1.70 electrons, and the two across it 1.94 each on average; Cl5's p orbital along the axis of Vzz holds 1.67 electrons, and the two across it 1.94 each on average; Cl6's p orbital along the axis of Vzz holds 1.67 electrons, and the two across it 1.94 each on average. These counts move charge from anions to cations, so they compare only between sites with like neighbours, and to about 0.03 electron. In our tests such counts followed large changes of a gradient, but not always those of about 10%.", "Where the asymmetry is near 1, Vzz's sign and axis say little.", "The remaining notes are on the crystal's structure and ground state.", "The crystal's relaxation moved far from the starting structure.", "The electrons with a U may settle in several states, and this is the lowest that a search found in this cell."]}, "run_times": {"this_property": ["r²SCAN+U+rVV10 single point with electric field gradients (10 atoms, 256 k-points, spin-polarised): 81 s on 16 vCPUs (Intel Xeon).", "r²SCAN+U+rVV10 single point (10 atoms, 256 k-points, spin-polarised): 96 s on 16 vCPUs (Intel Xeon).", "Together these used 47 vCPU-minutes."]}}